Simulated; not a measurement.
{"film": "amorphous In–Ga–Zn oxide (In:Ga:Zn = 10:1:1)", "defect": "one N in place of an O", "series": "N atoms in place of O in amorphous In–Ga–Zn oxide (In:Ga:Zn = 10:1:1), from site to site", "method": "Plane-wave PAW DFT in our DFT code, at the one k-point (¼, ¼, ¼) and at the film's own fixed lattice. r²SCAN found the structures, with the middle of a smooth cutoff at 330 eV in the searches and then at 540 eV. HSE06, DD-PBE0 and HISS are single points at those structures, at 510 eV. DD-PBE0 has 1/ε∞ = 0.25 of exact exchange, by the film's calculated ε∞, and HISS is a double range-separated hybrid. An even number of electrons was relaxed without spin, and then tested for a lower magnetic state in r²SCAN, but not in the hybrids. \"HSE06, relaxed\" is no single point, but has each structure converged again in HSE06. At each charge DFT relaxed starting structures about the site. Where a first round of those gave a form of the wanted sort, with an even number of electrons, a learned potential proposed more. The lowest form of that sort was taken, which needn't be the lowest in the cell. Where hops were searched, it then settled, step by step, into any lower minimum that it reaches with its charge kept, either over less than 0.2 eV or, if that minimum is no hop away, by a way no higher than its lowest hop. The film wasn't annealed about it. At −1 it's the ion N³⁻ at the chosen O's site, or within 2.5 Å of it. At 0 that N has one hole, and at +1 it's bonded to a neighbouring O, wherever the two then lie. A lone N with two holes, or one that is bonded to several O, wasn't searched. A single hole counts as trapped if two atoms have at least 0.45 of its spin in r²SCAN, by Hirshfeld's moments. r²SCAN tends to spread a hole, and to distort the film too little about it. It may find none where a hybrid would, and the hybrids' single points may bind one too weakly. That, or a missed form, would make the correlation energy U too low. A formation energy has the Fermi level at the same method's conduction edge, counts N from ½N₂ and O from ½O₂ at rest, and has Kumagai and Oba's correction for a charge's images. A level (q/q′) is the Fermi level at which those charges' lowest forms tie. Unless they say otherwise, levels are counted from the same method's conduction edge in the perfect cell, with its atoms at rest, so a positive one is in the band. The valence edge is that cell's highest filled level, and a level under it means that the holes would rather be in the band. Two charges' forms may lie at different places, and what is calculated from both then includes the energy of that move. The edges are from a 2×2×2 mesh through Γ. Electrons that spread over more than a quarter of the atoms are the band's, and give no value. Atoms' charges and spins, lengths and harmonic wavenumbers are r²SCAN's, the last with all but the defect's own atoms held. A free energy adds the ideal gases, those atoms' modes and an O₂'s spin states, less the chosen O's three modes for each O of the film that those atoms include or replace, and no other change in the film's vibrations or edges. To see whether the glass itself had relaxed, each of r²SCAN's forms was undone and relaxed, which can miss a gain. A form one hop away wasn't, and may include one. It's the end of a hop that was recorded, and others may end lower. In, Ga and Zn count as bonded to O, F or N within 2.65, 2.35 and 2.5 Å, and to Cl within 0.35 more. Two anions are bonded within 2.1 Å, or 2.3 with Cl. A metal's count of O leaves out an added O₂. Its bond to O is broken or made if it passes that length by 0.15 Å on both sides. Coordinates are in Å from the middle of the defect's anions, or from the O that has most of a lone hole, as are a form's distances to the chosen site and to other forms. The film's change leaves out any atom that is added or taken out, with its bonds.", "film's_making": "The film is modelled by 7 cubic, periodic and stoichiometric cells of 177 atoms, with no surface and no hydrogen of their own. A learned potential cooled each from a melt, at 30 K/ps from 1,900 to 700 K, at no pressure. Most compositions were cooled more slowly, but those like this one then tend to crystallise. 1 more of this film's cells was dropped for beginning to crystallise. r²SCAN relaxed the cells to zero pressure, though a cube keeps a shear stress of about 1 GPa, and aged them: it put a vacancy (neutral, and +2) or a proton at each O, or a hydride beside each metal atom, relaxed, undid that and relaxed again, and kept any form that was over 0.04 eV lower with no O–O or metal–metal bond. A wider search can still find lower ones. A sputtered or ALD film isn't made so, and its structure may differ.", "known_errors": "At 30 sites of ten such defects in three compositions, r²SCAN's search was repeated with up to twice the starts and other random shakes. Of their 55 forms, 51 kept their energy within 0.05 eV. The other four differed by 0.3 to 0.5 eV (20 to 35% of r²SCAN's mean gap), two each way, so a search can miss a lower form. In cells four times as large, relaxed again in r²SCAN at the lower cutoff and with no new search, 55 formation energies moved by 0.13 eV, and 39 levels by 0.12 (root mean squares; both about 9% of that gap). Those of charged added O, of two holes and of two trapped electrons moved by up to 0.5. At the same structures, 16 r²SCAN levels differed in VASP by 0.04 eV, and 47 formation energies by 0.08 (root mean squares; 3 and 6% of that gap). From each method's conduction edge, 27 two-electron levels of added O, and of N, F or Cl in an O's place, lay on average 0.60 eV higher in r²SCAN than in the RPA with G₀W₀'s edge, and 0.42 higher in HSE06 (20 and 14% of G₀W₀'s gap). DD-PBE0's and HISS's differed from the RPA's by 2 and 4% of it (root mean squares).", "lab_check": "No energy or level of this defect in an amorphous film was compared with a measurement, so those and their trends with composition are unchecked. In crystals, the enthalpies of making Zn₃N₂, GaN and InN from their metals' oxides and N₂, with O₂ given off, were compared with measured ones, at 298 K and with r²SCAN's harmonic modes. HSE06's were 8% too low (0.39 eV for each N; a root mean square), which misses our bar of 0.2 eV, DD-PBE0's 8%, r²SCAN's 6% and HISS's 3%. HSE06's changes between metals were off by 22% of the measured changes, within our bar of 50%. In crystalline ZnO, the (0/−1) level's depth under the conduction edge was compared with a measured optical threshold. HSE06's was 45% too shallow (0.95 eV), which misses our bar of 0.3 eV, r²SCAN's 72%, DD-PBE0's 30% and HISS's 27%, though a threshold can overstate a level's depth. There HSE06 puts most of the neutral form's hole on N, as is observed. The level's change between oxides is unchecked. HSE06's gap of amorphous InGaZnO₄ is 21% under measured ones, and DD-PBE0's and HISS's are 8 to 9% over.", "cell": {"atoms": "In60 Ga6 Zn6 O105", "side_Å": 13.31, "film's_density_g/cm³": 6.57}, "site": "cell 6, site 122 (Ga2Zn), an O that was chosen at random, apart from its cell's others, though its defect then led to a lower form of the cell", "that_O_in_the_perfect_film": {"its_metals_(and_how_many_O_each_has)": "Ga at 1.84 Å (4 O), Ga at 1.86 Å (5 O), Zn at 1.94 Å (4 O)", "Bader_charge_e": -1.31, "electron's_potential_energy_over_the_mean_at_O_eV": -0.32, "atoms_within_3.5_Å_of_it_xyz": "O 0.00 0.00 0.00; Ga 0.80 -0.97 -1.35; Ga 0.99 0.91 1.28; Zn -1.83 -0.09 0.64; O 0.60 2.68 0.18; O 0.35 -2.66 -0.62; O 0.97 -0.87 2.47; O 0.00 -0.70 -2.95; O -2.55 1.75 0.47; O 2.80 0.99 1.01; O 0.71 1.75 -2.51; Ga -0.98 0.94 -2.84; O 2.65 -0.97 -1.53; O -2.86 -1.79 0.24; O 0.57 2.04 2.64; O -2.55 -0.13 -2.25"}, "cell's_gap_eV": {"r²SCAN": 1.11, "HSE06": 2.12, "DD-PBE0": 2.81, "HISS": 3.0, "HSE06, relaxed": 2.22}, "calculated_static_permittivity_in_the_correction": 14.6, "charges": [{"charge": "+1", "starting_structures": "33", "it_is": "N bonded to an O", "bonds": ["O–N at 1.512 Å"], "its_anions": [{"atom": "O", "its_metals_(and_how_many_O_each_has)": "In at 2.22 Å (5 O), In at 2.24 Å (6 O)", "Bader_charge_e": -0.88}, {"atom": "N", "its_metals_(and_how_many_O_each_has)": "Ga at 1.93 Å (3 O), Ga at 1.98 Å (3 O), Zn at 2.00 Å (3 O)", "Bader_charge_e": -0.93}], "from_the_chosen_site_Å": 1.28, "film's_change": {"furthest_move": "O by 1.11 Å", "move_over_0.5_Å": "7 O", "bonds_broken": "3 In–O", "bonds_made": "1 Ga–O and 2 Zn–O"}, "atoms_within_3.5_Å_xyz": "O 0.06 0.75 -0.10; N -0.06 -0.75 0.10; Ga 0.95 -0.63 1.74; Zn -1.90 -1.22 0.72; Ga 0.69 -2.05 -1.18; O 0.50 0.47 -2.63; In -1.66 2.15 -0.39; In 1.43 1.85 -1.46; O 0.47 0.87 2.62; O -2.84 0.54 0.52; O 2.69 -0.33 1.27; Ga -1.20 -0.34 -2.79; O -2.25 1.22 -2.17; O -0.20 -1.98 -2.78", "its_own_atoms'_wavenumbers_cm⁻¹": [788, 622, 586, 410, 357, 300], "of_which_the_images'_correction_in_r²SCAN_eV": 0.08, "to_add_for_a_free_energy_eV": {"against": "1 bar of N₂ and 0.2 bar of O₂"}}, {"charge": "0", "starting_structures": "8, of which 1 shared their charge with a band, or had no bond to hold it", "its_anions": [{"atom": "N", "its_metals_(and_how_many_O_each_has)": "Ga at 1.89 Å (3 O), Ga at 1.89 Å (4 O), Zn at 1.91 Å (3 O)", "Bader_charge_e": -1.17, "spin": 0.75}], "atoms_with_at_least_0.1_of_the_hole's_spin": [{"atom": "N", "its_metals_(and_how_many_O_each_has)": "Ga at 1.89 Å (3 O), Ga at 1.89 Å (4 O), Zn at 1.91 Å (3 O)", "Bader_charge_e": -1.17, "spin": 0.75, "is_the_defect's_own_atom": true}], "from_the_chosen_site_Å": 0.06, "film's_change": {"furthest_move": "O by 1.11 Å", "move_over_0.5_Å": "5 O", "bonds_broken": "2 In–O", "bonds_made": "1 Ga–O and 1 Zn–O"}, "atoms_within_3.5_Å_xyz": "N 0.00 0.00 0.00; Ga 0.82 -0.97 -1.39; Ga 1.02 0.81 1.37; Zn -1.82 -0.03 0.58; O 0.48 2.64 0.10; O 0.87 -0.92 2.46; O 0.33 -2.67 -0.67; O -0.04 -0.71 -2.98; O 2.81 0.97 0.99; O -2.63 1.79 0.37; O 0.64 1.75 -2.61; Ga -1.04 0.93 -2.90; O 2.67 -0.97 -1.54; O -2.87 -1.76 0.21; O 0.66 2.06 2.62; O -2.41 -0.16 2.46"}, {"charge": "−1", "starting_structures": "34", "it_is": "a nitride ion", "its_anions": [{"atom": "N", "its_metals_(and_how_many_O_each_has)": "Ga at 1.88 Å (3 O), Ga at 1.89 Å (3 O), Zn at 1.91 Å (3 O), Ga at 2.06 Å (4 O)", "Bader_charge_e": -1.6}], "from_the_chosen_site_Å": 0.38, "film's_change": {"furthest_move": "O by 1.13 Å", "move_over_0.5_Å": "5 O and 1 Ga", "bonds_broken": "2 In–O and 2 Ga–O", "bonds_made": "1 Ga–O and 2 Zn–O"}, "atoms_within_3.5_Å_xyz": "N 0.00 0.00 0.00; Ga 1.00 -1.28 -0.94; Ga 1.05 0.98 1.22; Zn -1.59 -0.29 1.01; Ga -0.65 0.63 -1.85; O 0.24 -0.92 -2.58; O 0.72 2.68 0.40; O 0.95 1.61 -2.22; O 0.47 -2.94 -0.25; O -2.43 1.63 0.77; O -2.41 -0.31 -1.91; O 2.91 0.83 1.23; O 0.96 -1.40 2.80; O 2.84 -1.27 -1.11; O -2.70 -2.00 0.62; O 0.72 1.84 2.82; O -1.81 2.24 -1.88", "its_own_atoms'_wavenumbers_cm⁻¹": [745, 630, 473], "highest_filled_Kohn–Sham_level,_where_it's_over_the_valence_edge_and_lies_at_the_defect,_from_the_conduction_edge_eV": {"HSE06": -1.69, "DD-PBE0": -2.37, "HISS": -2.51, "HSE06, relaxed": -1.85}, "of_which_the_images'_correction_in_r²SCAN_eV": 0.12, "to_add_for_a_free_energy_eV": {"against": "1 bar of N₂ and 0.2 bar of O₂"}}], "between_the_charges'_forms_in_r²SCAN_Å": {"+1 and 0": 1.3, "+1 and −1": 1.1, "0 and −1": 0.4}, "notes": ["Adding this defect and undoing it lowered the cell by 0.39 eV in r²SCAN, so the search began again from the lower cell, in which the chosen O may have moved, and all values are counted from that.", "At charge +1, relaxing in HSE06 led to another structure, with a move of 0.8 Å, so that has no value.", "HSE06's relaxation of the perfect film moved an atom by 0.6 Å, so its formation energies may include a change of the film's own."], "note_on_the_runs": "A run of rough relaxations has up to four, with the time of all and the steps of the longest.", "run_times": ["rough r²SCAN relaxations of a search, in our DFT code, 123 runs (177 atoms): 70 to 3,001 s each on 4 vCPUs (AMD EPYC, AMD EPYC 9755, Intel Xeon).", "relaxations with a learned potential, and not DFT, 8 runs (177 atoms): 4 to 10 s each on one shared H100.", "r²SCAN relaxation and single point, in our DFT code, 10 runs (177 atoms): 212 to 737 s each on 8 vCPUs (AMD EPYC, AMD EPYC 9755, Intel Xeon).", "single points in HSE06, DD-PBE0, HISS, with the search for lower states, in our DFT code, 4 runs (177 atoms): 40 to 86 s each on one H100.", "HSE06 relaxation and single point, in our DFT code, 4 runs (177 atoms): 23 to 48 s each on one H100.", "r²SCAN force constants by finite differences, in our DFT code, 3 runs (177 atoms): 290 to 552 s each on 8 vCPUs (AMD EPYC 9755, Intel Xeon).", "the molecule N₂ in each method, with its modes, in our DFT code (2 atoms): 176 s on 8 vCPUs (AMD EPYC 9755).", "the molecule O₂ in each method, in our DFT code (2 atoms): 82 s on one H200.", "rough r²SCAN relaxations of a search, in our DFT code (177 atoms): 35 s on 8 vCPUs (AMD EPYC).", "single points in r²SCAN, HSE06, DD-PBE0, HISS, with the search for lower states, in our DFT code (177 atoms): 140 s on one H100.", "single points in HSE06, with the search for lower states, in our DFT code (177 atoms): 43 s on one H100.", "r²SCAN relaxation and single point, in our DFT code (177 atoms): 12 s on one H200."]}